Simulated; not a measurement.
{"step": "SiF3CH3* → SiF2CH3* + F*", "face": "Ti₅Si₃(0001)", "about": "Part of a network of reactions for the thermal atomic layer deposition of Ti5Si3 on itself. The slab was cut from the crystal at rev-vdW-DF2's lattice (a = 7.444, c = 5.105 Å), and is 7.7 Å thick, with its lowest 53% of atoms held and Si and Ti outermost. In rev-vdW-DF2 it had the lowest surface energy of 13 endings of 3 low-index faces that aren't polar, each in its smallest cell, at chemical potentials midway between those of the film's equilibria with its two neighbouring solids. It's a magnet in rev-vdW-DF2, with up to 0.3 μB on an atom, and the learned potentials that proposed its structures take no spin. In rev-vdW-DF2's tests of this slab with Cl, CO and an adatom, a finer k-mesh than the energies' moved an energy of adsorption by up to 0.005 eV (0.2%), and more held layers by 0.08 eV (3.8%), where the percentages are of those energies' mean size. The moments lie in the slab's held underside, and the calculated crystal has none. They vary by a few μB a cell with the method and the k-mesh, at little cost in energy. r²SCAN+rVV10 would make the clean slab a stronger magnet, and 10 meV an atom lower than without spin, but that state isn't used.", "method": "Plane-wave PAW DFT in our DFT code. rev-vdW-DF2 made the structures and vibrations, from starts that learned potentials proposed, and r²SCAN+rVV10, optB88-vdW and RPBE are single points on those structures. optB88-vdW is close kin to rev-vdW-DF2, so their agreement shows little, and RPBE has no dispersion, so it binds large fragments too weakly. A star marks what is adsorbed. Each fragment is alone in its cell on a clean face, where a film that grows is crowded and rough. Energies are electronic, with no zero-point energy unless they say so. The slab is Ti54Si36, with its lowest 48 atoms held, in a cell of 1.44 nm² by 25 Å, with a dipole correction. Its k-mesh is 2×2 shifted for structures and 3×3 shifted for energies, which are extrapolated from a Gaussian smearing of 0.2 eV. Each energy had a search for lower electronic states. rev-vdW-DF2's also tested for a magnet, and the other methods have spin only where it found one. Wavenumbers are with the slab held still, so by the reduced mass the stretch of a bond to one of its atoms is too low, by up to about half where that atom is much the lighter. Reactants and products are each at their lowest found, and apart, from runs that aren't among those timed here. For a metal complex that any cycle doses, a whole silane, H2, O2, O3 and N2O, that is only among the forms in which it lands from the gas. Free molecules and solids were relaxed in rev-vdW-DF2 too, in cells and meshes of their own, and each method has one cutoff for them and the slab. Atoms count as bonded within 1.22 times the sum of their covalent radii plus 0.1 Å, and hollows of different stacking aren't told apart.", "search": "The learned potential PET-MAD began 18 scans and 40 guesses with the bonds half made, and refined the lowest, which it also tried at 24 other places. Another learned potential climbed from 32 copies of the lowest tops. DFT tried 2 of the lowest paths, and a lower one may exist. Moves between sites and conformers are taken to be faster than the step. One calculator jumped between all these structures, which is the likely cause of any warning on its trajectory's energy.", "known_errors": ["Against 15 barriers of small molecules on Ru, Rh, Ir and NiAl, derived from measurements (three are those of functionals that match molecular beams, one of them RPBE), the mean absolute error was 0.41 eV (46% of the mean size) in rev-vdW-DF2, 0.50 (55%) in r²SCAN+rVV10, 0.35 (39%) in optB88-vdW and 0.16 (18%) in RPBE. On average rev-vdW-DF2 put the 7 from the gas 0.56 eV (77%) too low, the 5 splittings on the surface 0.29 eV (31%) too low and the 3 recombinations 0.28 eV (22%) too high. In rev-vdW-DF2, 29 differences between them of over 0.2 eV (0.87 on average) were 58% off, and 86% had the right sign. So rev-vdW-DF2 missed our pass mark (0.2 eV and 25%, with differences under 50% off and 85% right in sign). RPBE met it. Trends between faces are barely tested. No measured case had a halogen, a precursor or a large ligand, or was on Mo or a silicide.", "A random 162 steps were searched again on PET-MAD alone, about three times as hard and from another seed. In rev-vdW-DF2 its top was over 0.1 eV lower (about 14% of a typical barrier) in 24, and that much higher in 11. Only 10 of the lower ones were converged saddles that lead to the products, and those were at most 0.5 eV lower.", "As a test of the program alone, VASP made r²SCAN+rVV10 single points on the same structures for 1099 steps of smaller fragments without spin. Its barriers differed from our DFT code's by a mean 0.004 eV (0.6% of their mean size), and by at most 0.03."], "outcome": "The top is a saddle that was converged on DFT's forces, with a negative curvature along its mode. DFT relaxations from its two sides gave the structures before and after it. Those could stop at 0.05 eV/Å, so either may be a shelf and no true minimum.", "top_above_the_reactants_eV": {"rev-vdW-DF2": 0.03, "r²SCAN+rVV10": 0.07, "optB88-vdW": 0.03, "RPBE": 0.01, "range": "0.06 eV, of values near zero (0.04 eV without RPBE)"}, "top_above_the_free_molecule_eV": {"rev-vdW-DF2": -1.35, "r²SCAN+rVV10": -1.45, "optB88-vdW": -1.38, "RPBE": -0.38, "range": "1.07 eV, 94% of their mean size (0.10 eV without RPBE)", "signs": "agree"}, "reaction_energy_eV": {"rev-vdW-DF2": -1.51, "r²SCAN+rVV10": -1.56, "optB88-vdW": -1.48, "RPBE": -1.32, "range": "0.24 eV, 16% of their mean size (0.08 eV without RPBE)", "signs": "agree"}, "rates": {"about": "By transition-state theory, at kT/h over the highest in free energy of the top and the two sides, with no tunnelling, diffusion or count of equivalent paths. Where two fragments meet, a constant is per site, and is to be multiplied by both coverages. The adsorbate's atoms vibrate harmonically on a rigid slab, with imaginary modes and those under 50 cm⁻¹ raised to that, which understates the entropy of what is loosely bound.", "°C": [200, 300, 400], "forward": {"rev-vdW-DF2_zero_point_change_to_the_top_eV": -0.01, "rev-vdW-DF2_prefactor_over_the_top_at_300_°C_per_s": "3.4e+12", "log10_rate_constant_per_s": {"rev-vdW-DF2": [12.3, 12.3, 12.4], "r²SCAN+rVV10": [11.8, 12.0, 12.1], "optB88-vdW": [12.4, 12.4, 12.4], "RPBE": [12.6, 12.6, 12.6], "range": [0.8, 0.6, 0.5], "range_without_RPBE": [0.6, 0.4, 0.3]}}, "backward": {"rev-vdW-DF2_zero_point_change_to_the_top_eV": 0.0, "rev-vdW-DF2_prefactor_over_the_top_at_300_°C_per_s": "2.5e+12", "log10_rate_constant_per_s": {"rev-vdW-DF2": [-4.1, -1.2, 0.8], "r²SCAN+rVV10": [-5.1, -2.0, 0.1], "optB88-vdW": [-3.7, -0.9, 1.1], "RPBE": [-1.7, 0.7, 2.5], "range": [3.4, 2.7, 2.4], "range_without_RPBE": [1.4, 1.1, 1.0]}}, "from_the_gas": {"about": "Of an ideal gas that is trapped at every collision, and then either leaves or takes this step, on 15 sites a nm².", "collisions_per_site_and_s_at_10_Pa": [8100.0, 7300.0, 6800.0], "log10_chance_per_collision": {"rev-vdW-DF2": [0.0, 0.0, 0.0], "r²SCAN+rVV10": [0.0, 0.0, 0.0], "optB88-vdW": [0.0, 0.0, 0.0], "RPBE": [-0.9, -1.4, -1.8], "range": [0.9, 1.4, 1.8], "range_without_RPBE": [0.0, 0.0, 0.0]}}}, "in_rev-vdW-DF2": {"apart": {"SiF3CH3*": "Si to 3 Ti; F to 1 Ti (×3)", "SiF2CH3*": "Si to 3 Ti; F to 1 Ti (×2)", "F*": "F to 3 Ti"}, "along_the_path": {"before": {"eV_against_the_top_on_the_structures_mesh": -0.04, "parting_Si5–F6_Å": 1.83, "bonded": "Si to 3 Ti; F to 1 Ti (×3)"}, "top": {"eV_against_the_top_on_the_structures_mesh": 0.0, "parting_Si5–F6_Å": 2.14, "bonded": "Si to 3 Ti; F to 1 Ti (×3)"}, "after": {"eV_against_the_top_on_the_structures_mesh": -0.13, "parting_Si5–F6_Å": 2.68, "bonded": "Si to 3 Ti; F to 1 Ti (×3)"}}, "at_the_top": {"bonds_to_the_slab_Å": {"Si5–Ti(s)": [2.66, 2.69, 2.9], "F6–Ti(s)": [1.91], "F7–Ti(s)": [2.21], "F8–Ti(s)": [2.1]}, "own_bonds_Å": {"C1–H2": 1.1, "C1–H3": 1.1, "C1–H4": 1.1, "C1–Si5": 1.86, "Si5–F6": 2.14, "Si5–F7": 1.72, "Si5–F8": 1.76}, "bader_charge_e": -1.23, "bader_charges_e": {"C1": -0.69, "H2": 0.04, "H3": 0.03, "H4": 0.03, "Si5": 1.82, "F6": -0.74, "F7": -0.86, "F8": -0.85}, "work_function_eV": {"clean": 4.54, "with_it": 4.54}, "d_band_centre_of_the_bonded_atoms_when_clean_eV": 0.95, "moment_of_the_cell_μB": {"clean": 2.07, "with_it": 2.81}, "largest_move_of_a_slab_atom_Å": 0.22, "wavenumbers_cm-1": "95i 79 112 129 131 169 188 201 208 251 303 394 469 515 579 717 788 821 1244 1404 1408 2960 3036 3058", "structure_Å": "C1 0.00 0.00 3.76; H2 0.09 1.00 4.19; H3 -0.71 -0.60 4.34; H4 0.99 -0.48 3.80; Si5 -0.58 0.09 1.99; F6 0.93 1.60 1.88; F7 -2.06 0.95 2.13; F8 -1.13 -1.59 1.96; Ti(s) -0.73 -1.54 -0.11; Ti(s) -2.32 1.20 -0.05; Ti(s) 0.86 1.21 0.01"}}, "doubts": ["Some of these results are doubtful; see the notes after them."], "notes_on_the_results": {"doubts": ["SiF3CH3* has no spin in r²SCAN+rVV10, which would make the slab a stronger magnet. Its energy includes rev-vdW-DF2's change with spin less the clean slab's, of -0.01 eV.", "SiF3CH3* had the program's warning on its electronic state: unconfirmed state.", "SiF2CH3* has no spin in r²SCAN+rVV10, which would make the slab a stronger magnet. Its energy includes rev-vdW-DF2's change with spin less the clean slab's, of -0.01 eV.", "SiF2CH3* had the program's warning on its electronic state: unconfirmed state.", "F* has no spin in r²SCAN+rVV10, which would make the slab a stronger magnet. Its energy includes rev-vdW-DF2's change with spin less the clean slab's, of -0.04 eV.", "F* had the program's warning on its electronic state: changed order, unconfirmed state.", "The top has no spin in r²SCAN+rVV10, which would make the slab a stronger magnet. Its energy includes rev-vdW-DF2's change with spin less the clean slab's, of -0.02 eV.", "The top had the program's warning on its electronic state: unconfirmed state."]}, "run_times": ["a search for a fragment's poses with the learned potential PET-MAD (98 atoms): 1,218 s on 16 vCPUs (AMD EPYC).", "a search for a step's saddles with the learned potential PET-MAD (98 atoms): 1,020 s on 16 vCPUs (Intel Xeon).", "rev-vdW-DF2 search for a saddle and its ends in our DFT code, with the learned potential PET-MAD choosing the steps (98 atoms): 1,528 s on 16 vCPUs (AMD EPYC).", "rev-vdW-DF2 relaxation of a slab in our DFT code (90 atoms): 360 s on 16 vCPUs (AMD EPYC).", "rev-vdW-DF2 single point on a slab in our DFT code, with a search for lower electronic states, 5 runs (90 to 98 atoms): 38 to 9,352 s each on 16 vCPUs (AMD EPYC, Intel Xeon).", "r²SCAN+rVV10 single point on a slab in our DFT code, with a search for lower electronic states, 2 runs (90 to 98 atoms): 279 to 334 s each on 16 vCPUs (AMD EPYC, Intel Xeon).", "optB88-vdW single point on a slab in our DFT code, with a search for lower electronic states, 2 runs (90 to 98 atoms): 889 to 960 s each on 16 vCPUs (AMD EPYC).", "RPBE single point on a slab in our DFT code, with a search for lower electronic states, 2 runs (90 to 98 atoms): 1,175 to 1,379 s each on 16 vCPUs (AMD EPYC, Intel Xeon).", "searches for saddles and their ends with a learned potential, and not DFT (98 atoms): 29 s on one shared H100.", "rev-vdW-DF2 force constants of an adsorbate by finite differences in our DFT code, 2 runs (98 atoms): 1,676 to 1,896 s each on 16 vCPUs (Intel Xeon)."]}